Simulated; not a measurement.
{"formula": "Cu2Cr3HfSe8", "space_group": "R-3m", "property": "lattice thermal conductivity", "of": {"temperature_K": 600}, "method": {"name": "the phonons' Boltzmann equation with three-phonon, four-phonon and isotope scattering but none by electrons or spins, and wave-like tunnelling between branches, on forces from r²SCAN", "program": "The DFT code, phono3py 4.13 and FourPhonon 1.3, with our own scripts for the force constants", "known_error": "In our test on six metals, against the lattice's part in published calculations that have the electrons' scattering, three came within 15% and three were about 2 to 4 times too high, and four carbides and nitrides that we checked for their high values were 4 to 9 times too high."}, "notes": ["The crystal is taken as perfectly ordered, and any mixing of its elements on one kind of site, as in a solid solution, would usually lower the conductivity, and greatly if their masses differ widely.", "The conductivity is a mean over directions, for the perfect lattice as it is at 0 K, whether or not that survives to this temperature.", "The force constants were fitted to the forces in 86 randomly displaced supercells, without the long-range forces of Born charges, which need a gap.", "The forces are those of the ferromagnetic state that was calculated, at 0 K. Heat that the spins carry is left out, and so is their scattering of phonons. That scattering would lower the lattice's part, above all where the spins are disordered.", "In r²SCAN the crystal has no gap, or one of under 0.1 eV. Heat that electrons carry, which is most of a good metal's, is left out, and so is their scattering of phonons. In our test, InAs, InSb and black phosphorus, whose calculated gaps are under 0.1 eV, came within 13% of their measured conductivities. Cu, TiC and θ-TaN came within 15% of the lattice's part in published calculations that have that scattering, but W was 4 times as high. Al was about 2 to 3.5 times as high as published even without it. TiN, HfN, TaC and NbC, which were checked for their high values, were 4 to 9 times as high as published lattice parts.", "The strongest bonds set the cubic forces' share, which says little of a loosely held atom.", "The carriers' medians are weighted by the heat that each mode carries, and that of the free path needn't be the product of the other two. These medians follow whichever modes still carry the heat, so more scattering can raise them.", "Branches are counted from the lowest at each wavevector.", "The phonons' mesh has 729 wavevectors, and a listed mode's share of the heat is that of all its equivalent wavevectors together. The modes nearest Γ also stand for the longer waves that the mesh misses, so their shares, and those of the lowest frequencies, depend on the mesh. The four-phonon rates are sampled at random, so the lifetime and share of a mode that is scattered mostly that way can be far off.", "Tunnelling between branches is in the conductivity, and is left out of the shares of the heat and of the medians.", "An element's sites are numbered in the order in which the structure lists them.", "The heat capacity and the diffusivity too are the vibrations' alone.", "The supercells' electrons are smeared by 0.2 eV, which weakens any anomaly that comes from the Fermi surface.", "Wavevectors q are in the reciprocal axes of the conventional cell.", "The values leave out spin–orbit coupling.", "The remaining notes are on the crystal's structure and ground state.", "Without a U, r²SCAN can turn an insulating sulfide or selenide with moments into a metal, as r²SCAN did GaV₄S₈ in our tests, though most such metals had no gap in HSE06 either.", "r²SCAN can give a metal moments that are too large, or that the real one lacks, and can choose the wrong order."], "caution": "Some of these results are doubtful; see the notes after them.", "structure": {"cell": {"a": 7.492, "c": 18.017}, "sites": [["Cu", "6c", 0, 0, 0.3733], ["Cr", "9d", 0.5, 0, 0.5], ["Hf", "3a", 0, 0, 0], ["Se", "6c", 0, 0, 0.2415], ["Se", "18h", 0.1622, 0.8378, 0.0889]], "relaxed_in": "r²SCAN", "starting_structure": "a guess, made by putting other elements into another crystal's structure, and relaxing or resizing it with learned potentials"}, "values": {"conductivity_W_per_m_K": 2.4, "conductivity_by_axis_W_per_m_K": {"a": 2.6, "b": 2.6, "c": 2.1}, "isotopically_pure_conductivity_W_per_m_K": 2.4, "conductivity_in_100_nm_grains_W_per_m_K": 1.5, "conductivity_by_axis_within_one_100_nm_grain_W_per_m_K": {"a": 1.6, "b": 1.6, "c": 1.3}, "frequency_below_which_heat_is_carried_in_100_nm_grains_cm-1": {"50%": 42, "90%": 119}, "percent_of_heat_by_the_lowest_three_branches_in_100_nm_grains": 66, "lattice_thermal_diffusivity_mm2_per_s": 1.2, "isochoric_heat_capacity_MJ_per_m3_K": 1.96, "heat_carriers": {"median_free_path_nm": 60, "median_speed_km_per_s": 2.1, "median_lifetime_ps": 21, "percent_of_heat_capacity_that_carries_half_the_heat": 0.38}, "frequency_below_which_heat_is_carried_cm-1": {"50%": 30, "90%": 98}, "percent_of_heat_by_frequency_cm-1": {"0 to 20": 27, "20 to 40": 38, "40 to 60": 14, "60 to 80": 5, "80 to 100": 6, "100 to 120": 4, "120 to 140": 2, "over 140": 3}, "percent_of_heat_by_branch": {"1": 25, "2": 32, "3": 22, "4": 2, "5": 2, "6": 3, "7 to 42": 14}, "modes_that_carry_the_most_heat": [{"branch": 2, "at": "q = (1/9, 0, 0)", "equivalent_wavevectors": 6, "frequency_cm-1": 13, "speed_km_per_s": 2.2, "lifetime_ps": 170, "percent_of_heat": 7.3}, {"branch": 3, "at": "q = (1/9, 0, 0)", "equivalent_wavevectors": 6, "frequency_cm-1": 25, "speed_km_per_s": 4.3, "lifetime_ps": 42, "percent_of_heat": 7.0}, {"branch": 1, "at": "q = (1/9, 0, 0)", "equivalent_wavevectors": 6, "frequency_cm-1": 12, "speed_km_per_s": 2.2, "lifetime_ps": 140, "percent_of_heat": 6.0}, {"branch": 2, "at": "q = (0, 1/9, 1/3)", "equivalent_wavevectors": 6, "frequency_cm-1": 19, "speed_km_per_s": 2.2, "lifetime_ps": 78, "percent_of_heat": 3.2}, {"branch": 3, "at": "q = (1/9, 0, 1/3)", "equivalent_wavevectors": 6, "frequency_cm-1": 36, "speed_km_per_s": 4.1, "lifetime_ps": 22, "percent_of_heat": 3.1}, {"branch": 3, "at": "q = (0, 0, 1/3)", "equivalent_wavevectors": 2, "frequency_cm-1": 27, "speed_km_per_s": 4.2, "lifetime_ps": 43, "percent_of_heat": 2.8}, {"branch": 2, "at": "q = (1/9, 0, 1/3)", "equivalent_wavevectors": 6, "frequency_cm-1": 19, "speed_km_per_s": 2.2, "lifetime_ps": 68, "percent_of_heat": 2.8}, {"branch": 3, "at": "q = (0, 1/9, 1/3)", "equivalent_wavevectors": 6, "frequency_cm-1": 35, "speed_km_per_s": 3.9, "lifetime_ps": 18, "percent_of_heat": 2.4}], "heat_capacity_weighted_anharmonic_linewidth_percent_of_frequency": 2.9, "cubic_forces_at_classical_thermal_displacements_percent_of_harmonic": 28, "four_phonon_percent_of_heat_carrying_phonons_scattering": 16, "tunnelling_percent_of_conductivity": 9}, "ground_state": {"method": "r²SCAN", "program": "dft", "energy_above_hull_meV_per_atom": 6, "magnetic_order": "ferromagnetic", "kind_of_order_is_decided_in_this_method": false}, "notes_on_the_results": {"notes": ["Its phonons live so long that scattering by electrons, which is left out, may well dominate. So the conductivity may be several times too high, and fall too fast with temperature.", "The conductivity would be 18% higher without four-phonon scattering, and unchanged in the relaxation-time approximation.", "Our own correction for the longest sound waves, which phono3py's mesh samples poorly, gives 16% of the conductivity.", "The grains' walls are taken to scatter every phonon. The conductivity in grains includes 0.21 W/(m K) of tunnelling, which was calculated again with the walls' scattering added to the modes' widths. The values by axis within one grain include tunnelling.", "Tunnelling isn't calculated again for the mean values without four-phonon scattering and with one isotope of each element, but is held at 0.21 W/(m K).", "By the fitted force constants, the lowest optical mode at Γ is 67 cm⁻¹, moving the atoms mostly along c, with 52% of its kinetic energy on Hf, 24% on Se (14% on Se2) and 21% on Cu; and the lowest mode of the waves that double the cell, at q = (1/2, 0, 1/2), is 41 cm⁻¹, moving the atoms mostly perpendicular to c, with 45% of its kinetic energy on Hf and 42% on Se (36% on Se2). A mode can be low because its atoms are heavy, so these shares needn't show which atom is held most loosely.", "A separate calculation of its harmonic spectrum, by frozen waves, found no imaginary mode at its own wavevectors.", "The remaining notes are on the crystal's structure and ground state.", "The magnetic order is undecided, since the lowest states are too close to rank with confidence."]}, "run_times": {"this_property": ["Drawing of randomly displaced supercells: 2 s on 4 vCPUs (Intel Xeon).", "r²SCAN single point, 90 runs (spin-polarised): from 56 s (42 atoms, 24 k-points) to 5.1 min (70 atoms, 40 k-points) on 16 vCPUs (AMD EPYC), summing to 3.2 h.", "phono3py and FourPhonon, phonon Boltzmann transport with three-phonon scattering and randomly sampled four-phonon processes, after a fit of force constants to given forces (14 atoms, 729 three-phonon q-points): 6.2 min on 16 vCPUs (AMD EPYC).", "Together these used 53 vCPU-hours."]}}